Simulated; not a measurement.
{"formula": "Ta3Mn8Ga", "space_group": "P3m1", "property": "relaxed structure and formation energy", "method": {"name": "r²SCAN", "program": "dft", "known_error": "On magnetic metals in our tests, it missed measured formation enthalpies by 0.08 eV per atom and volumes by 2% on average. Its competing phases and elements may have used any of our builds. Put on one zero, their energies agreed within 0.13 meV per atom in nine of ten, but about one magnetic run in fifty ended in another state."}, "notes": ["A learned potential took the relaxation's first steps, and DFT finished it. No distortion of lower symmetry was looked for, except any that an order of spins or orbitals brings, so the crystal may be unstable against one.", "The values with spin–orbit coupling rest on a further run, with no atom moved and the spins started along c. All the others leave it out.", "The hull is built from a list of measured and predicted phases of these elements, in the same method. Most of those were relaxed by a learned potential and then loosely by DFT, which in a few left the potential's cell as it was.", "In our tests the cohesive energies of 22 transition metals missed by 0.4 eV per atom on average, and a compound carries its elements' errors in proportion.", "The states at the Fermi level are averaged over about 0.1 eV.", "A label such as Ta1 counts that element's sites, in the structure's order.", "The formation energy is relative to bcc Ta, antiferromagnetic δ-Mn (lower in r²SCAN than its usual form) and α-Ga.", "Our list of phases has no other structure of this formula, so none was compared.", "A non-collinear magnetic order, of which none was calculated, may be lower.", "r²SCAN can give a metal moments that are too large, or that the real one lacks, and can choose the wrong order."], "caution": "Some of these results are doubtful; see the notes after them.", "values": {"formation_energy_eV_per_atom": -0.063, "energy_above_hull_meV_per_atom": 60, "cohesive_energy_eV_per_atom": 4.44, "band_gap_eV": 0.0, "states_at_fermi_level_per_eV_per_atom": 0.58, "unenhanced_sommerfeld_coefficient_mJ_per_K2_per_mol_of_atoms": 1.37, "density_g_per_cm3": 10.62, "volume_Å3_per_atom": 13.71, "magnetic_order": "antiferromagnetic", "kind_of_order_is_decided_in_this_method": true, "net_moment_μB_per_formula_unit": 0.0, "formation_energy_with_spin_orbit_eV_per_atom": -0.066, "band_gap_with_spin_orbit_eV": 0.0, "states_at_fermi_level_with_spin_orbit_per_eV_per_atom": 0.59, "dimensions_of_bonding": 3, "is_polar": true, "nearest_neighbours_Å": {"Mn–Mn": 2.37, "Ta–Mn": 2.8, "Mn–Ga": 2.81}, "neighbours": {"Ta1": "12 Mn (6 at 2.83, 3 at 2.87 and 3 at 2.88 Å), 1 Ta at 2.92 Å and 3 Ga at 3.01 Å", "Ta2": "12 Mn (3 at 2.83, 3 at 2.86 and 6 at 2.87 Å) and 4 Ta (1 at 2.92 and 3 at 3.04 Å)", "Ta3": "12 Mn (6 at 2.80, 3 at 2.90 and 3 at 2.94 Å), 1 Ga at 2.86 Å and 3 Ta at 3.04 Å", "Mn1": "6 Mn (3 at 2.43 and 3 at 2.49 Å) and 6 Ta (3 at 2.86 and 3 at 2.90 Å) [icosahedron]", "Mn2": "6 Mn (3 at 2.44 and 3 at 2.46 Å), 3 Ga at 2.87 Å and 3 Ta at 2.88 Å [icosahedron]", "Mn3": "6 Mn at 2.37 to 2.53 Å, 1 Ga at 2.81 Å and 5 Ta (2 at 2.83, 2 at 2.87 and 1 at 2.94 Å) [icosahedron]", "Mn4": "6 Mn at 2.39 to 2.51 Å, 4 Ta (2 at 2.80, 1 at 2.83 and 1 at 2.87 Å) and 2 Ga at 2.87 Å [icosahedron]", "Ga": "12 Mn (3 at 2.81 and 9 at 2.87 Å) and 4 Ta (1 at 2.86 and 3 at 3.01 Å)"}, "lowest_mixture_of_other_formulas": [{"formula": "TaMn", "space_group": "Pm-3m", "share_of_atoms": 0.5, "formation_energy_eV_per_atom": -0.131, "structure_is_by_analogy": true}, {"formula": "Mn3Ga", "space_group": "I4/mmm", "share_of_atoms": 0.333, "formation_energy_eV_per_atom": -0.172, "structure_is_from": "the Materials Project"}, {"formula": "Mn", "share_of_atoms": 0.167}], "energy_above_that_mixture_meV_per_atom": 60}, "structure": {"cell": {"a": 4.899, "c": 7.914}, "sites": [["Ta", "1a", 0, 0, 0], ["Ta", "1a", 0, 0, 0.3687], ["Ta", "1b", "1/3", "2/3", 0.5093], ["Mn", "1c", "2/3", "1/3", 0.426], ["Mn", "1c", "2/3", "1/3", 0.9299], ["Mn", "3d", 0.4945, 0.5055, 0.18], ["Mn", "3d", 0.8374, 0.1626, 0.6814], ["Ga", "1b", "1/3", "2/3", 0.8701]], "relaxed_in": "r²SCAN", "before_relaxation": {"source": "a guess, made by putting other elements into another crystal's structure, and relaxing or resizing it with learned potentials", "space_group": "P3m1", "cell": {"a": 4.9, "c": 7.818}, "sites": [["Ta", "1a", 0, 0, 0], ["Ta", "1a", 0, 0, 0.3699], ["Ta", "1b", "1/3", "2/3", 0.5005], ["Mn", "1c", "2/3", "1/3", 0.4295], ["Mn", "1c", "2/3", "1/3", 0.9312], ["Mn", "3d", 0.4974, 0.5026, 0.187], ["Mn", "3d", 0.8366, 0.1634, 0.6825], ["Ga", "1b", "1/3", "2/3", 0.8768]]}}, "notes_on_the_results": {"notes": ["The relaxed crystal is itself among the listed phases, one built by analogy with a form of Ta₃Mn₈Al.", "In its magnetic order, a distortion strains the crystal by up to 1.0% and shifts atoms by up to 0.07 Å, which is averaged out in the structure that is given."]}, "run_times": {"relaxation_and_ground_state": ["The learned potential PET-OMat, first guess at the structure, which DFT may not use (12 atoms): 8 s on 4 vCPUs (AMD EPYC).", "r²SCAN single point, 2 runs (12 atoms, spin-polarised): 75 s (288 k-points, light settings) and 3.3 min (75 k-points) on 4 vCPUs (AMD EPYC).", "r²SCAN relaxation, 6 runs (spin-polarised): from 28 s (12 atoms, 288 k-points, 7 steps) to 77 s (24 atoms, 135 k-points, 7 steps) on 16 vCPUs (AMD EPYC), summing to 6.2 min.", "r²SCAN single point, 14 runs (12 atoms, light settings): from 17 s (320 k-points) to 83 s (320 k-points, spin-polarised) on 4 vCPUs (AMD EPYC), summing to 9.1 min.", "r²SCAN single point, 50 runs (spin-polarised): from 14 s (12 atoms, 384 k-points, light settings) to 2.2 min (24 atoms, 400 k-points) on 16 vCPUs, summing to 29 min.", "r²SCAN single point with band energies (24 atoms, 400 k-points, bands at 204 k-points, spin-polarised): 3.3 min on 16 vCPUs (AMD EPYC).", "r²SCAN single point with density of states (24 atoms, 72 k-points, 576-point k-mesh for the density of states, spin-polarised): 53 s on 16 vCPUs (AMD EPYC).", "r²SCAN+SOC single point with density of states (24 atoms, 72 k-points, 576-point k-mesh for the density of states): 3.7 min on 16 vCPUs (AMD EPYC).", "Together these used 12 vCPU-hours."]}}